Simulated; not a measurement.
{"film": "amorphous In–Ga oxide (In:Ga = 1:1)", "defect": "two H in an oxygen vacancy", "method": "Plane-wave PAW DFT in our DFT code, at the one k-point (¼, ¼, ¼) and at the film's own fixed lattice. r²SCAN found the structures, with the middle of a smooth cutoff at 330 eV in the searches and then at 540 eV. HSE06, DD-PBE0 and HISS are single points at those structures, at 510 eV. DD-PBE0 has 1/ε∞ = 0.275 of exact exchange, by the film's calculated ε∞, and HISS is a double range-separated hybrid. An even number of electrons was relaxed without spin, and then tested for a lower magnetic state in r²SCAN, but in the hybrids only at saddles with a narrow gap. \"HSE06, relaxed\" is no single point, but has each structure converged again in HSE06. At each charge DFT relaxed starting structures about the site, and for a full shell that stayed there a learned potential proposed more. The lowest form at the site was taken, which needn't be the lowest in the cell. Where hops were searched, it then settled, step by step, into any lower minimum that it reaches with its electrons kept, either over less than 0.2 eV or, if that minimum is no hop away, by a way no higher than its lowest hop. Values are for the settled form unless they say otherwise. At charge 0 only forms with both H on metals were searched, and others may lie lower. At +2, which was searched less widely, the pair is H₂, or one H on metal with a hydroxyl near it. A formation energy has the Fermi level at the conduction edge, counts O from ½O₂ and H from ½H₂ at rest, and has Kumagai and Oba's correction for a charge's images. A level (q/q′) is the Fermi level at which those charges tie. Levels are counted from the same method's conduction edge in the perfect cell, with its atoms at rest, so a negative one is in the gap and a positive one in the band. A hop moves an O or H by over 1.5 Å to another site, or changes what an H is bonded to. It keeps any trapped electrons at every minimum and saddle on its way, and in r²SCAN has a barrier back of at least 0.15 eV. Its barrier is r²SCAN's highest saddle over the start, with no zero-point energy or correction for images. Where it has several, those within 0.1 eV of that one were tested too, and some lower ones, as where its prefactor is large. Its rate adds the waiting time over any of them that lengthens the wait by a quarter or more in some method. An untested one may still be the slowest. A rate is along that one way, and counts no time in any minimum but the start. A hop's end may fall further. A single hop may be undone, so these aren't the activation energies of diffusion. Rates are from harmonic transition-state theory with quantum modes and no thermal expansion, times Skodje and Truhlar's tunnelling factor for a parabolic barrier. A prefactor is one saddle's rate divided by exp(−barrier/kT), so it includes the zero-point energy, which the barrier leaves out. Every method's rate has r²SCAN's prefactor, in which any other mode within 15 cm⁻¹ of zero counts as 15. A site that has no such form, as one that traps nothing, has no value. A hop is a site's lowest of its sort in r²SCAN, even where the defect would sooner ionise. A site has no value where none of that sort was converged, and may have none where its search suggests a lower one, so those that have one needn't be typical. Nor has it one in a method in which the hop is shallow, with a filled level at its start or a counted saddle over the conduction edge or within 0.3 eV of it. Two sites of a cell that give the same values, as where they lead to one form, count once. Each quantity is over the sites that have it in all the methods shown, and a method that lacks over a fifth of its sites isn't shown. Sites are grouped by the metals about the vacant site, the hydroxyl's O or the hydride, and for a level about the O that was taken out.", "film's_making": "The film is modelled by 8 cubic, periodic and stoichiometric cells of 180 atoms, with no surface and no hydrogen of their own. A learned potential cooled each from a melt, at 10 K/ps from 1,900 to 700 K, at no pressure. r²SCAN relaxed the cells to zero pressure, though a cube keeps a shear stress of about 1 GPa, and aged them: it put a vacancy (neutral, and +2) or a proton at each O, or a hydride beside each metal atom, relaxed, undid that and relaxed again, and kept any form that was over 0.04 eV lower with no O–O or metal–metal bond. A wider search can still find lower ones. A sputtered or ALD film isn't made so, and its structure may differ.", "known_errors": {"levels": "At 34 sites r²SCAN's search was repeated with twice the effort and another seed. Of their 60 forms, 49 kept their energy within 0.05 eV. Seven came out lower, by up to 0.4 eV (about 30% of r²SCAN's gap), and four higher, by up to 0.75. Forms in five compositions were relaxed again in cells eight times as large, in r²SCAN at the lower cutoff and with no new search. Some bare vacancies then gave their electrons to the band, and fell by 0.4 to 1.5 eV (30% of r²SCAN's gap or more), so the small cell can hold forms that a film wouldn't. They were all three neutral ones whose filled level lay within 0.3 eV of the conduction edge, three of 13 from there to 0.7, and seven of nine at +1 within 0.6, but none of 13 deeper forms. With electrons kept at the defect, 39 levels moved by 0.05 eV (root mean square; 4% of that gap), and 81 formation energies by 0.06, but 20 others, in which more than five atoms move over 0.5 Å, by 0.18 (15%). At the same structures, 16 r²SCAN levels differed in VASP by 0.04 eV, and 40 formation energies by 0.07 (root mean squares; 3 and 5% of the gap). From each method's conduction edge, 29 levels lay on average 0.57 eV higher in r²SCAN than in the RPA with G₀W₀'s edge, and 0.40 higher in HSE06 (19 and 14% of G₀W₀'s gap). DD-PBE0's and HISS's differed from the RPA's by 2 and 5% of it (root mean squares), though their gaps are 17% wider.", "hops": "At 34 sites r²SCAN's search was repeated with twice the effort and another seed. Of their 50 lowest barriers, 37 stayed within 0.05 eV. The rest moved by a median of 24%, and three several-fold, mostly as the defect began in another form. At the full cutoff and with opposite finite differences, 12 hops' r²SCAN prefactors moved by 0.08 of a decade (root mean square; 20%), but the harmonic approximation itself wasn't tested. Converged again in cells eight times as large, in r²SCAN at the lower cutoff, 61 barriers moved by 0.10 eV (root mean square; 12% of their mean), and most where the defect rearranges the film widely. Nine more had saddles whose filled level lay over r²SCAN's conduction edge or within 0.3 eV of it, and at least four of those ionised. Even with their electrons kept at the defect, the nine fell by 25% on average (17% in HSE06 at those structures), and two by over 75%. At the same structures, 31 r²SCAN barriers differed in VASP by 0.05 eV (root mean square; 6%). Against the RPA at the same structures, 36 barriers of defects with H were on average 12% lower in r²SCAN, and 7 to 8% in HSE06 and DD-PBE0, while HISS's scattered by 12%. For 24 of bare vacancies, the root mean square difference was 5% in HSE06 and DD-PBE0, 10% in r²SCAN and 14% in HISS."}, "lab_check": {"levels": "We found no measured thermodynamic level or formation energy of this defect in an amorphous film, so those and their trends with composition are unchecked. HSE06's gap of amorphous InGaZnO₄ is 21% under measured ones, and DD-PBE0's and HISS's are 8 to 9% over.", "hops": "We found no measured barrier or rate that is known to be this defect's, so these values are unchecked. Models of films' anneals and transistors' drift that were built on like calculations have missed their tests against measurements."}, "density_g/cm³": 6.02, "sites": "8 in 8 cells, each chosen at random, apart from its cell's others", "mean_gap_eV": {"r²SCAN": 1.61, "HSE06": 2.66, "DD-PBE0": 3.6, "HISS": 3.63, "HSE06, relaxed": 2.71}, "sites_that_trap_no_further_electrons_in_r²SCAN,_which_alone_searched_them": 0, "other_sites_by_their_stable_charge_at_the_conduction_edge,_before_any_hop": {"r²SCAN": {"+2": 8}, "HSE06": {"+2": 8}, "DD-PBE0": {"0": 5, "+2": 3}, "HISS": {"0": 5, "+2": 3}, "HSE06, relaxed": {"+2": 7}}, "the level (+2/0) from the conduction edge, in eV": {"sites": 7, "mean": {"r²SCAN": 0.63, "HSE06": 0.46, "DD-PBE0": 0.05, "HISS": 0.07, "HSE06, relaxed": 0.42}, "standard_deviation": {"r²SCAN": 0.2, "HSE06": 0.21, "DD-PBE0": 0.22, "HISS": 0.25, "HSE06, relaxed": 0.21}, "least": {"r²SCAN": 0.44, "HSE06": 0.29, "DD-PBE0": -0.12, "HISS": -0.09, "HSE06, relaxed": 0.24}, "most": {"r²SCAN": 0.96, "HSE06": 0.83, "DD-PBE0": 0.45, "HISS": 0.58, "HSE06, relaxed": 0.79}}, "the level (+2/0) from the conduction edge once each charge has made the most downhill of its lowest few hops, if any, in eV": {"sites": 7, "mean": {"r²SCAN": 0.58, "HSE06": 0.42, "DD-PBE0": 0.02, "HISS": 0.04, "HSE06, relaxed": 0.38}, "standard_deviation": {"r²SCAN": 0.22, "HSE06": 0.24, "DD-PBE0": 0.24, "HISS": 0.28, "HSE06, relaxed": 0.24}, "least": {"r²SCAN": 0.24, "HSE06": 0.1, "DD-PBE0": -0.31, "HISS": -0.28, "HSE06, relaxed": 0.05}, "most": {"r²SCAN": 0.96, "HSE06": 0.83, "DD-PBE0": 0.45, "HISS": 0.58, "HSE06, relaxed": 0.79}}, "the formation energy at charge +2, in eV": {"sites": 7, "mean": {"r²SCAN": 2.84, "HSE06": 3.05, "DD-PBE0": 3.87, "HISS": 4.03, "HSE06, relaxed": 3.12}, "standard_deviation": {"r²SCAN": 0.31, "HSE06": 0.33, "DD-PBE0": 0.34, "HISS": 0.38, "HSE06, relaxed": 0.33}, "least": {"r²SCAN": 2.47, "HSE06": 2.63, "DD-PBE0": 3.43, "HISS": 3.49, "HSE06, relaxed": 2.7}, "most": {"r²SCAN": 3.21, "HSE06": 3.39, "DD-PBE0": 4.22, "HISS": 4.43, "HSE06, relaxed": 3.48}}, "the formation energy at charge 0, in eV": {"sites": 8, "mean": {"r²SCAN": 4.1, "HSE06": 3.99, "DD-PBE0": 4.0, "HISS": 4.23, "HSE06, relaxed": 3.99}, "standard_deviation": {"r²SCAN": 0.21, "HSE06": 0.23, "DD-PBE0": 0.24, "HISS": 0.31, "HSE06, relaxed": 0.23}, "least": {"r²SCAN": 3.81, "HSE06": 3.62, "DD-PBE0": 3.62, "HISS": 3.8, "HSE06, relaxed": 3.61}, "most": {"r²SCAN": 4.41, "HSE06": 4.3, "DD-PBE0": 4.33, "HISS": 4.65, "HSE06, relaxed": 4.29}}, "the energy of filling the same site's vacancy from H₂, from charge 0 to 0, for each H and with electrons at the conduction edge, in eV": {"sites": 6, "mean": {"r²SCAN": 0.07, "HSE06": 0.07, "DD-PBE0": 0.04, "HISS": -0.1, "HSE06, relaxed": 0.07}, "standard_deviation": {"r²SCAN": 0.19, "HSE06": 0.19, "DD-PBE0": 0.19, "HISS": 0.2, "HSE06, relaxed": 0.2}, "least": {"r²SCAN": -0.16, "HSE06": -0.15, "DD-PBE0": -0.18, "HISS": -0.31, "HSE06, relaxed": -0.16}, "most": {"r²SCAN": 0.31, "HSE06": 0.35, "DD-PBE0": 0.33, "HISS": 0.25, "HSE06, relaxed": 0.35}}, "the energy of filling the same site's vacancy from H₂, from charge +2 to 0, for each H and with electrons at the conduction edge, in eV": {"sites": 7, "mean": {"r²SCAN": 0.2, "HSE06": 0.03, "DD-PBE0": -0.39, "HISS": -0.42, "HSE06, relaxed": 0.0}, "standard_deviation": {"r²SCAN": 0.4, "HSE06": 0.4, "DD-PBE0": 0.41, "HISS": 0.43, "HSE06, relaxed": 0.41}, "least": {"r²SCAN": -0.37, "HSE06": -0.55, "DD-PBE0": -0.98, "HISS": -1.09, "HSE06, relaxed": -0.59}, "most": {"r²SCAN": 0.77, "HSE06": 0.58, "DD-PBE0": 0.15, "HISS": 0.09, "HSE06, relaxed": 0.55}}, "the barrier of the lowest hop found at charge 0 (H moves among the metals), in eV": {"sites": 8, "mean": {"r²SCAN": 1.06, "HSE06": 1.05, "DD-PBE0": 1.05, "HISS": 1.05, "HSE06, relaxed": 1.06}, "standard_deviation": {"r²SCAN": 0.45, "HSE06": 0.5, "DD-PBE0": 0.52, "HISS": 0.62, "HSE06, relaxed": 0.5}, "least": {"r²SCAN": 0.27, "HSE06": 0.12, "DD-PBE0": 0.08, "HSE06, relaxed": 0.12}, "most": {"r²SCAN": 1.63, "HSE06": 1.65, "DD-PBE0": 1.68, "HISS": 1.77, "HSE06, relaxed": 1.66}}, "log10 of the rate per second of the lowest hop found at charge 0 (H moves among the metals), at 100 °C": {"sites": 8, "mean": {"r²SCAN": -1.3, "HSE06": -1.2, "DD-PBE0": -1.3, "HISS": -1.6, "HSE06, relaxed": -1.3}, "standard_deviation": {"r²SCAN": 6.2, "HSE06": 6.7, "DD-PBE0": 6.9, "HISS": 7.8, "HSE06, relaxed": 6.7}, "note": "At 1 of the 8 sites the hop is too fast for the theory in some method, and the mean takes its formula's rate all the same, up to kT/h."}, "log10 of the rate per second of the lowest hop found at charge 0 (H moves among the metals), at 250 °C": {"sites": 8, "mean": {"r²SCAN": 2.8, "HSE06": 2.9, "DD-PBE0": 2.8, "HISS": 2.6, "HSE06, relaxed": 2.8}, "standard_deviation": {"r²SCAN": 4.5, "HSE06": 4.9, "DD-PBE0": 5.0, "HISS": 5.6, "HSE06, relaxed": 4.9}, "note": "At 1 of the 8 sites the hop is too fast for the theory in some method, and the mean takes its formula's rate all the same, up to kT/h."}, "log10 of the rate per second of the lowest hop found at charge 0 (H moves among the metals), at 400 °C": {"sites": 8, "mean": {"r²SCAN": 5.1, "HSE06": 5.1, "DD-PBE0": 5.1, "HISS": 5.0, "HSE06, relaxed": 5.1}, "standard_deviation": {"r²SCAN": 3.6, "HSE06": 3.8, "DD-PBE0": 3.9, "HISS": 4.4, "HSE06, relaxed": 3.8}, "note": "At 1 of the 8 sites the hop is too fast for the theory in some method, and the mean takes its formula's rate all the same, up to kT/h."}, "the barrier of the lowest hop found at charge 0 (from two H on metals to H₂), in eV": {"sites": 7, "mean": {"HSE06": 1.48, "DD-PBE0": 1.54, "HISS": 1.73, "HSE06, relaxed": 1.49}, "standard_deviation": {"HSE06": 0.15, "DD-PBE0": 0.15, "HISS": 0.18, "HSE06, relaxed": 0.16}, "least": {"HSE06": 1.29, "DD-PBE0": 1.34, "HISS": 1.45, "HSE06, relaxed": 1.29}, "most": {"HSE06": 1.71, "DD-PBE0": 1.78, "HISS": 1.98, "HSE06, relaxed": 1.74}, "note": "In r²SCAN the hop is shallow at 2 of them, where a larger cell would probably lower its barrier."}, "log10 of the rate per second of the lowest hop found at charge 0 (from two H on metals to H₂), at 100 °C": {"sites": 7, "mean": {"HSE06": -6.0, "DD-PBE0": -6.7, "HISS": -9.3, "HSE06, relaxed": -6.0}, "standard_deviation": {"HSE06": 2.4, "DD-PBE0": 2.4, "HISS": 2.7, "HSE06, relaxed": 2.5}}, "log10 of the rate per second of the lowest hop found at charge 0 (from two H on metals to H₂), at 250 °C": {"sites": 7, "mean": {"HSE06": -0.4, "DD-PBE0": -0.9, "HISS": -2.8, "HSE06, relaxed": -0.4}, "standard_deviation": {"HSE06": 1.7, "DD-PBE0": 1.7, "HISS": 1.9, "HSE06, relaxed": 1.8}}, "log10 of the rate per second of the lowest hop found at charge 0 (from two H on metals to H₂), at 400 °C": {"sites": 7, "mean": {"HSE06": 2.7, "DD-PBE0": 2.3, "HISS": 0.9, "HSE06, relaxed": 2.7}, "standard_deviation": {"HSE06": 1.3, "DD-PBE0": 1.4, "HISS": 1.5, "HSE06, relaxed": 1.4}}, "the barrier of the lowest hop found at charge 0 (from two H on metals to one H on metal and a hydroxyl), in eV": {"sites": 5, "mean": {"r²SCAN": 1.29, "HSE06": 1.3, "DD-PBE0": 1.33, "HISS": 1.44, "HSE06, relaxed": 1.3}, "standard_deviation": {"r²SCAN": 0.09, "HSE06": 0.09, "DD-PBE0": 0.09, "HISS": 0.09, "HSE06, relaxed": 0.1}, "least": {"r²SCAN": 1.16, "HSE06": 1.15, "DD-PBE0": 1.19, "HISS": 1.31, "HSE06, relaxed": 1.15}, "most": {"r²SCAN": 1.39, "HSE06": 1.38, "DD-PBE0": 1.41, "HISS": 1.55, "HSE06, relaxed": 1.38}}, "log10 of the rate per second of the lowest hop found at charge 0 (from two H on metals to one H on metal and a hydroxyl), at 100 °C": {"sites": 5, "mean": {"r²SCAN": -3.1, "HSE06": -3.2, "DD-PBE0": -3.6, "HISS": -5.1, "HSE06, relaxed": -3.2}, "standard_deviation": {"r²SCAN": 1.2, "HSE06": 1.2, "DD-PBE0": 1.2, "HISS": 1.3, "HSE06, relaxed": 1.3}}, "log10 of the rate per second of the lowest hop found at charge 0 (from two H on metals to one H on metal and a hydroxyl), at 250 °C": {"sites": 5, "mean": {"r²SCAN": 1.5, "HSE06": 1.4, "DD-PBE0": 1.2, "HISS": 0.1, "HSE06, relaxed": 1.4}, "standard_deviation": {"r²SCAN": 0.8, "HSE06": 0.9, "DD-PBE0": 0.8, "HISS": 0.9, "HSE06, relaxed": 0.9}}, "log10 of the rate per second of the lowest hop found at charge 0 (from two H on metals to one H on metal and a hydroxyl), at 400 °C": {"sites": 5, "mean": {"r²SCAN": 4.1, "HSE06": 4.1, "DD-PBE0": 3.9, "HISS": 3.0, "HSE06, relaxed": 4.1}, "standard_deviation": {"r²SCAN": 0.6, "HSE06": 0.6, "DD-PBE0": 0.6, "HISS": 0.7, "HSE06, relaxed": 0.7}}}